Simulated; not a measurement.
{"formula": "Nb12GaSn3", "space_group": "Pmmm", "property": "orbital make-up of the electronic states", "method": {"name": "r²SCAN, with Löwdin's projections of the states", "program": "our DFT code", "known_error": "In our tests on 61 crystals, our DFT code and VASP agreed within 0.05 eV on a centre and 1 point on a share nine times in ten, but another choice of orbitals often changes a share by 10 to 60% of itself, and typically moves a centre by 0.1 eV, or by 0.3 for an early metal's d and 0.7 for a metal's p."}, "notes": ["Our DFT code projects the states on free atoms' orbitals, made orthogonal by Löwdin's method, and our own script averages over energy, so counts and shares are approximate.", "A shell's centre is the mean energy of the middle 80% of its filled states, over all its element's atoms, and its marks are the means around their 10% and 90% points. Its count includes its share of the bonds, so a formally empty shell has one too.", "Energies are from the Fermi level, and states are counted down to −17 eV. A shell may have gaps between its marks, so its centre is a mean and needn't be a level. Weight in a distant band can pull a mark far out, and the centre too.", "Densities of states are of both spins, and are converged to about 5%, except beside narrow peaks and in dips. Those at the Fermi level are averaged over about 0.1 eV, so beside a steep edge they take in its tail.", "The rest of the states lies in shells that aren't named, such as most elements' outer s, or in no orbital, as between the atoms. Most metals' empty p shells aren't projected on, so their neighbours' counts and shares take in part of that weight.", "These states are calculated without spin–orbit coupling, which would split Sn 5p."], "values": {"filled_shells": {"Nb 4d": {"electrons_per_atom": 4.3, "centre_eV": -1.8, "lower_mark_eV": -4.1, "upper_mark_eV": -0.3}, "Ga 4s": {"electrons_per_atom": 1.0, "centre_eV": -6.97, "lower_mark_eV": -7.3, "upper_mark_eV": -4.1}, "Ga 4p": {"electrons_per_atom": 2.3, "centre_eV": -2.55, "lower_mark_eV": -4.3, "upper_mark_eV": -0.7}, "Sn 5s": {"electrons_per_atom": 1.2, "centre_eV": -8.36, "lower_mark_eV": -8.9, "upper_mark_eV": -5.6}, "Sn 5p": {"electrons_per_atom": 2.8, "centre_eV": -3.21, "lower_mark_eV": -4.6, "upper_mark_eV": -1.0}}, "states_at_the_fermi_level_per_eV_per_atom": 1.47, "mean_states_per_eV_per_atom_in_ranges_from_the_fermi_level": {"−1.5 to 0 eV": 1.0, "−0.3 to 0 eV": 1.32, "0 to 0.3 eV": 1.03, "0 to 1.5 eV": 0.54}, "shares_at_the_fermi_level_percent": {"Nb 4d": 84, "Sn 5p": 5, "Ga 4p": 2, "the rest": 8}, "states_at_the_fermi_level_per_eV_per_atom_of_its_element": {"Nb 4d": 1.65, "Ga 4s": 0.047, "Ga 4p": 0.52, "Sn 5s": 0.036, "Sn 5p": 0.39}}, "structure": {"cell": {"a": 5.277, "b": 5.271, "c": 10.526}, "sites": [["Nb", "2i", 0.2623, 0, 0], ["Nb", "2j", 0.2456, 0, 0.5], ["Nb", "2r", 0, 0.5, 0.1198], ["Nb", "2r", 0, 0.5, 0.3731], ["Nb", "4v", 0.5, 0.2522, 0.2424], ["Ga", "1f", 0.5, 0.5, 0], ["Sn", "1h", 0.5, 0.5, 0.5], ["Sn", "2q", 0, 0, 0.2496]], "relaxed_in": "r²SCAN", "starting_structure": "a calculated one from the Alexandria database"}, "ground_state": {"method": "r²SCAN", "program": "our DFT code", "energy_above_hull_meV_per_atom": 19, "magnetic_order": "none"}, "notes_on_the_results": {"notes": ["Within 1.5 eV of the Fermi level the density of states, per eV and atom and averaged over about 0.1 eV, is highest (1.52) at −0.55 eV. It stays above half of that from −0.78 to +0.23 eV. Within 1.5 eV of the Fermi level it is lowest (0.26) at +0.45 eV."]}, "run_times": {"this_property": ["Our DFT code, r²SCAN single point with density of states (16 atoms, 196 k-points, 1,183-point k-mesh for the density of states): 61 s on 16 vCPUs (AMD EPYC)."]}}